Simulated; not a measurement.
{"formula": "CaAg2O4", "space_group": "I4_1/a", "property": "self-trapping of a carrier as a small polaron", "of": {"carrier": "hole"}, "method": {"name": "r²SCAN supercell at one k-point, searched from several distortions in PBEsol, with the carrier's self-interaction avoided by taking its energy from an orbital of the distorted, neutral cell and its forces from a run with a twentieth of it, and corrected for the cell's size", "program": "VASP 6.6.1, with our DFT code for the permittivities, and pydefect 0.10.1 for the correction", "known_error": "In 34 cases in oxides and halides, of which only three were free holes, it agreed with measurement on whether a carrier traps itself."}, "notes": ["A starting distortion around a single atom was calculated for O and Ag, and for no other element.", "The remaining notes are on the crystal's structure and ground state.", "In our tests on oxides and fluorides of Cu or Ag that is beyond divalent, the gap in r²SCAN was typically 45 to 65% narrower than HSE06's, which may itself be too wide."], "caution": "Some of these results are doubtful; see the notes after them.", "structure": {"origin_choice": 2, "cell": {"a": 5.939, "c": 10.056}, "sites": [["Ag", "8c", 0, 0, 0], ["Ca", "4b", 0, 0.25, 0.625], ["O", "16f", 0.1488, 0.0456, 0.8233]], "relaxed_in": "r²SCAN", "starting_structure": "a calculated one from the Materials Project"}, "values": {"trapping_energy_eV": 0.0}, "ground_state": {"method": "r²SCAN", "program": "our DFT code", "energy_above_hull_meV_per_atom": 0, "magnetic_order": "none"}, "notes_on_the_results": {"notes": ["The supercell has 70 atoms, and its images lie 10.1 Å apart. In that cell, at one mean-value k-point, away from Γ, VASP relaxed four starting distortions with PBEsol, and then with r²SCAN the lowest that stayed localised and the likeliest that didn't. In r²SCAN, at that k-point, the undistorted cell's highest filled orbital is 75% on O and 24% on Ag, counting only what lies within spheres about the atoms.", "No self-trapped hole was found. Held on a pair of O that were 2.68 Å apart, it costs 0.09 eV more than a free hole at the valence-band top, and is on the verge of spreading out. So the trapping energy is given as 0, though that cost is within this method's error. A large polaron, wider than the cell, isn't ruled out.", "The remaining notes are on the crystal's structure and ground state.", "Learned potentials relaxed some other structures of this formula and put them higher, and DFT didn't calculate them, so one may still be lower."]}, "run_times": {"this_property": ["Our DFT code, r²SCAN single point (14 atoms, 4×4×4 k-mesh): 6 s on 4 vCPUs (Intel Xeon Platinum 8488C).", "Our DFT code, r²SCAN DFPT Γ-point phonons, permittivity and Born charges with their ground state (14 atoms, 128 k-points, further k-points of its own for the field's response): 41 s on 16 vCPUs (AMD EPYC).", "pydefect, finite-size charge corrections, 5 runs: 2 to 4 s each on 4 vCPUs (AMD EPYC), summing to 16 s."]}}